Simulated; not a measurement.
{"material": "amorphous SiO₂/largely crystalline HfO₂ with an oxide layer of 50% Rb and 50% Zr", "family": "dipole layers between amorphous silica and largely crystalline hafnia", "design": {"dopant": "Rb", "codopant": "Zr", "share": 50}, "added_cations_1e14_per_cm2": {"Rb": 3.63, "Zr": 3.63}, "method": "Learned potentials made this structure. NEP89 quenched the two films, and PET-MAD relaxed them, and then, with every mass set to 25 u, melted the middle of the stack at 5000 K, held it at 3200 K for 4.5 ps, cooled it to 1400 K in 9 ps and then to 100 K, and relaxed it. r²SCAN at 500 eV (PAW, Γ point, dipole correction) then relaxed it for up to 12 steps, towards 0.12 eV/Å. Atoms tagged 0 stayed where the potentials put them, and those tagged 2 moved as one body. The undoped stacks' and crystalline oxides' values were calculated beforehand in the DFT code, with the same PAW files. A threshold shift is the vacuum step of a blank, which is the same stack with a layer of HfO₂, less this stack's.", "check_against_measurements": "This method missed its check: for six elements, differences between mean shifts were 0.32 V off, where 0.25 was allowed and predicting no change gives 0.44. That supports a large change's direction, and not its size. The other quantities are unchecked. No measured shift was compared for Rb. No measured shift was compared for Zr.", "limits": "There is no silicon channel, gate metal or fixed charge, and the layer was put at the interface by hand. The potentials have no explicit long-range electrostatics. PET-MAD's energies favour large dipoles more than r²SCAN's do, so it probably exaggerates differences between layers. The slab's free faces can set its gap. The melt's height is fixed by an assumed volume for each oxide, which the added thickness mostly repeats.", "note": "This is one small glass. Its step scatters from glass to glass by 0.6 to 1.2 V, depending on the layer, so only the mean of many is a prediction. A state's shares are as the DFT code divides it among the atoms, and another division would give other shares.", "zero_of_the_shifts": "The blank only adds HfO₂ to HfO₂, which should shift nothing, yet its vacuum step lies 0.26 ± 0.05 V from that of the stack with no layer, for an unknown cause. So the zero of these shifts is unsure by about that much, and those from the blank were mostly more negative than the measured ones.", "threshold_shift_of_all_cells_V": {"mean": -1.13, "standard_error": 0.084, "cells": 127, "mean_from_the_stack_with_no_layer": -0.869}, "r2SCAN": {"vacuum_step_hafnia_less_silica_eV": -0.144, "slab_gap_eV": 3.59, "highest_filled_state_shares": {"O": 0.92, "Si": 0.0, "Hf": 0.08, "Zr": 0.0, "Rb": 0.0}, "lowest_empty_state_shares": {"O": 0.7, "Si": 0.19, "Hf": 0.03, "Zr": 0.01, "Rb": 0.07}, "threshold_shift_V": -1.146, "largest_force_left_eV_per_angstrom": 0.12, "dopants": {"Rb": {"effective_coordination_number": 6.69, "oxygen_bond_angstrom": 2.993, "share_of_its_oxygens_on_Si": 0.57, "share_of_its_oxygens_on_Hf": 0.43}, "Zr": {"effective_coordination_number": 4.91, "oxygen_bond_angstrom": 2.06, "share_of_its_oxygens_on_Si": 0.17, "share_of_its_oxygens_on_Hf": 0.72}}, "Si_O_Si_bridges": 45, "oxygens_on_one_Si": 6, "O_O_bonds": 0}, "structure_from_the_learned_potentials": {"cell_angstrom": [10.5, 10.5, 29.0], "elements": "O Si O Si O O O Si Si Si Si O O O O O O O Si O O O O O O O O Si Si O O O Si Si Si Si O O O O O Si O Si Si O O Si O O O Si Si Si O O Si O O O O O O O O O O Si Si O O Si O O O Hf Hf O O O O Hf Hf O O Hf O O O Hf Hf O Hf O O O O O O Hf Hf Hf O Hf Hf O O O O O O O O O Hf Hf Hf O O O O Hf Hf O O O Hf O O Hf O Hf Hf O Hf O O O O Hf O O O O O Zr Zr Rb O Rb O Zr Rb O Rb O O O O O O Zr", "tags": "000111001000100001110011001000101100001100001110000111111100111110111110122111221122221221111121112222111211111111122221222222111121212122122222111111111111111111", "positions_angstrom": [[5.39, 8.342, 5.639], [2.246, 3.444, 5.723], [2.34, 6.485, 7.707], [2.133, 8.865, 11.378], [9.961, 5.016, 11.203], [6.108, 8.835, 12.683], [1.194, 2.421, 5.005], [0.856, 8.887, 6.221], [7.519, 3.808, 9.715], [4.861, 2.137, 6.337], [2.404, 6.354, 6.078], [0.125, 1.775, 7.33], [9.699, 9.108, 10.247], [1.341, 10.381, 5.784], [5.27, 7.155, 7.954], [6.27, 3.005, 6.349], [5.158, 4.375, 8.198], [3.823, 3.189, 10.285], [1.289, 1.352, 10.994], [4.9, 6.501, 12.355], [3.773, 2.955, 5.43], [7.704, 4.504, 8.233], [8.408, 4.988, 13.209], [3.589, 4.344, 12.738], [3.962, 6.274, 5.709], [1.108, 8.76, 7.819], [2.366, 8.109, 9.962], [6.443, 4.4, 7.202], [5.823, 9.786, 6.253], [7.312, 9.922, 5.664], [7.863, 0.319, 10.248], [1.628, 7.661, 5.483], [4.405, 5.541, 13.609], [8.665, 1.476, 11.092], [0.986, 2.712, 8.31], [5.941, 8.342, 8.81], [6.418, 5.698, 6.21], [5.719, 9.681, 7.881], [2.078, 10.479, 11.24], [8.751, 7.204, 11.825], [4.353, 1.982, 7.888], [0.433, 1.247, 5.827], [5.031, 0.62, 5.779], [8.786, 10.09, 6.216], [8.548, 5.595, 11.761], [5.225, 8.328, 10.274], [3.486, 8.653, 12.229], [1.553, 7.498, 8.72], [9.752, 8.802, 5.953], [9.444, 0.815, 5.365], [1.853, 4.984, 5.388], [2.848, 3.797, 11.436], [0.482, 5.1, 9.985], [4.976, 8.036, 11.882], [10.24, 1.149, 11.338], [1.933, 2.531, 11.915], [9.644, 8.589, 11.829], [6.242, 2.764, 9.746], [0.121, 3.906, 8.958], [8.699, 10.322, 7.832], [7.536, 8.335, 9.081], [7.392, 5.064, 10.739], [5.693, 4.882, 14.292], [0.365, 6.558, 9.305], [1.572, 1.768, 9.463], [2.088, 3.343, 7.322], [1.948, 4.921, 10.684], [8.484, 9.642, 9.3], [4.802, 3.053, 9.032], [8.682, 2.805, 10.171], [7.96, 1.687, 12.504], [5.295, 6.881, 6.353], [5.189, 8.97, 18.434], [7.818, 0.491, 23.991], [7.489, 9.241, 22.177], [4.267, 5.622, 19.868], [8.524, 1.329, 14.416], [0.616, 7.337, 20.325], [10.258, 0.496, 23.94], [4.961, 9.248, 21.981], [10.27, 1.758, 15.249], [10.443, 5.439, 19.758], [1.127, 3.991, 22.466], [2.567, 3.99, 23.993], [5.008, 7.496, 23.939], [8.963, 5.741, 23.566], [8.873, 5.979, 18.646], [7.817, 3.991, 23.995], [2.24, 2.241, 22.178], [9.503, 1.877, 20.039], [7.161, 9.261, 19.273], [3.61, 0.98, 19.683], [7.277, 4.545, 18.764], [6.214, 0.446, 20.274], [2.568, 0.49, 23.992], [10.42, 2.295, 18.388], [8.871, 10.464, 19.666], [2.175, 2.208, 17.343], [7.49, 2.242, 22.179], [3.712, 5.74, 23.567], [3.713, 9.24, 23.566], [6.377, 3.993, 22.467], [8.42, 7.06, 15.113], [5.731, 7.196, 17.225], [0.272, 9.213, 19.645], [2.24, 9.241, 22.178], [3.637, 3.644, 19.503], [6.774, 7.861, 20.442], [6.805, 5.422, 16.838], [1.035, 3.809, 20.38], [0.803, 7.161, 16.015], [1.81, 4.208, 15.623], [6.403, 2.763, 18.265], [3.558, 7.384, 20.316], [5.25, 2.224, 19.811], [1.126, 0.491, 22.467], [8.963, 2.242, 23.568], [10.258, 3.996, 23.936], [10.212, 2.248, 21.982], [10.091, 8.604, 17.945], [7.818, 7.491, 23.992], [1.127, 7.491, 22.464], [8.963, 9.241, 23.567], [2.567, 7.49, 23.99], [10.211, 9.25, 21.98], [10.211, 5.75, 21.981], [3.868, 9.286, 19.887], [7.527, 8.121, 17.622], [6.082, 4.014, 20.435], [2.257, 5.924, 16.483], [2.24, 5.74, 22.178], [2.062, 2.279, 19.262], [6.377, 7.491, 22.466], [0.836, 0.762, 20.323], [6.376, 0.491, 22.466], [5.733, 7.913, 15.401], [7.49, 5.74, 22.18], [10.258, 7.496, 23.937], [1.005, 5.256, 18.054], [3.712, 2.24, 23.568], [4.962, 2.247, 21.984], [5.007, 3.995, 23.939], [5.008, 0.493, 23.938], [4.961, 5.75, 21.982], [8.815, 3.802, 19.937], [0.394, 3.191, 16.541], [9.431, 6.977, 16.91], [1.598, 9.928, 16.22], [5.96, 6.038, 19.056], [5.242, 0.876, 11.789], [9.441, 4.683, 16.182], [7.636, 4.784, 15.061], [0.717, 5.786, 13.572], [0.771, 8.313, 12.092], [4.617, 2.83, 16.016], [3.383, 6.172, 14.684], [9.008, 9.463, 13.008], [7.508, 2.788, 15.145], [7.561, 10.328, 15.192], [3.844, 6.269, 17.708], [2.133, 9.358, 18.974], [7.291, 8.582, 14.349]]}, "structure_after_r2SCAN": {"cell_angstrom": [10.5, 10.5, 29.0], "elements": "O Si O Si O O O Si Si Si Si O O O O O O O Si O O O O O O O O Si Si O O O Si Si Si Si O O O O O Si O Si Si O O Si O O O Si Si Si O O Si O O O O O O O O O O Si Si O O Si O O O Hf Hf O O O O Hf Hf O O Hf O O O Hf Hf O Hf O O O O O O Hf Hf Hf O Hf Hf O O O O O O O O O Hf Hf Hf O O O O Hf Hf O O O Hf O O Hf O Hf Hf O Hf O O O O Hf O O O O O Zr Zr Rb O Rb O Zr Rb O Rb O O O O O O Zr", "tags": "000111001000100001110011001000101100001100001110000111111100111110111110122111221122221221111121112222111211111111122221222222111121212122122222111111111111111111", "positions_angstrom": [[5.39, 8.342, 5.639], [2.246, 3.444, 5.723], [2.34, 6.485, 7.707], [2.14, 8.849, 11.383], [9.957, 5.069, 11.16], [6.118, 8.8, 12.709], [1.194, 2.421, 5.005], [0.856, 8.887, 6.221], [7.503, 3.835, 9.726], [4.861, 2.137, 6.337], [2.404, 6.354, 6.078], [0.125, 1.775, 7.33], [9.676, 9.085, 10.26], [1.341, 10.381, 5.784], [5.27, 7.155, 7.954], [6.27, 3.005, 6.349], [5.158, 4.375, 8.198], [3.773, 3.145, 10.236], [1.276, 1.332, 10.969], [4.924, 6.465, 12.329], [3.773, 2.955, 5.43], [7.704, 4.504, 8.233], [8.41, 4.846, 13.106], [3.617, 4.295, 12.66], [3.962, 6.274, 5.709], [1.108, 8.76, 7.819], [2.368, 8.106, 9.957], [6.443, 4.4, 7.202], [5.823, 9.786, 6.253], [7.312, 9.922, 5.664], [7.842, 0.325, 10.199], [1.628, 7.661, 5.483], [4.457, 5.45, 13.558], [8.645, 1.466, 11.064], [0.986, 2.712, 8.31], [5.941, 8.342, 8.81], [6.418, 5.698, 6.21], [5.719, 9.681, 7.881], [2.067, 10.464, 11.254], [8.734, 7.213, 11.892], [4.353, 1.982, 7.888], [0.433, 1.247, 5.827], [5.031, 0.62, 5.779], [8.786, 10.09, 6.216], [8.543, 5.601, 11.74], [5.24, 8.318, 10.276], [3.495, 8.625, 12.224], [1.553, 7.498, 8.72], [9.752, 8.802, 5.953], [9.444, 0.815, 5.365], [1.853, 4.984, 5.388], [2.829, 3.776, 11.392], [0.486, 5.115, 9.963], [4.996, 8.012, 11.889], [10.223, 1.125, 11.264], [1.884, 2.535, 11.881], [9.651, 8.585, 11.85], [6.226, 2.793, 9.773], [0.121, 3.906, 8.958], [8.699, 10.322, 7.832], [7.539, 8.321, 9.048], [7.384, 5.132, 10.693], [5.735, 4.72, 14.179], [0.355, 6.563, 9.266], [1.572, 1.738, 9.436], [2.088, 3.343, 7.322], [1.952, 4.927, 10.648], [8.477, 9.631, 9.297], [4.802, 3.049, 9.031], [8.659, 2.83, 10.193], [7.952, 1.6, 12.478], [5.295, 6.881, 6.353], [5.324, 8.552, 18.35], [8.004, 0.069, 23.831], [7.676, 8.819, 22.018], [4.385, 5.22, 19.76], [8.592, 0.99, 14.323], [0.764, 6.916, 20.157], [10.445, 0.074, 23.78], [5.147, 8.825, 21.821], [10.317, 1.482, 15.13], [10.545, 5.023, 19.626], [1.314, 3.569, 22.306], [2.753, 3.568, 23.833], [5.194, 7.074, 23.78], [9.15, 5.319, 23.406], [8.987, 5.6, 18.509], [8.004, 3.569, 23.835], [2.427, 1.819, 22.019], [9.681, 1.501, 19.893], [7.346, 8.882, 19.124], [3.756, 0.579, 19.477], [7.398, 4.16, 18.635], [6.354, 0.03, 20.113], [2.754, 0.068, 23.832], [10.552, 1.914, 18.213], [9.017, 10.119, 19.576], [2.301, 1.89, 17.158], [7.676, 1.82, 22.019], [3.898, 5.318, 23.408], [3.899, 8.817, 23.406], [6.564, 3.57, 22.308], [8.476, 6.83, 14.988], [5.779, 6.822, 17.151], [0.42, 8.814, 19.536], [2.426, 8.819, 22.018], [3.789, 3.236, 19.365], [7.052, 7.446, 20.262], [6.896, 5.079, 16.723], [1.171, 3.389, 20.222], [0.838, 6.855, 15.992], [1.895, 3.947, 15.46], [6.558, 2.376, 18.112], [3.71, 6.991, 20.208], [5.407, 1.809, 19.656], [1.313, 0.069, 22.307], [9.15, 1.82, 23.408], [10.445, 3.574, 23.777], [10.399, 1.826, 21.822], [10.093, 8.284, 17.885], [8.005, 7.069, 23.832], [1.314, 7.069, 22.304], [9.149, 8.819, 23.407], [2.754, 7.068, 23.831], [10.398, 8.828, 21.821], [10.397, 5.328, 21.821], [3.992, 8.896, 19.773], [7.598, 7.758, 17.424], [6.252, 3.592, 20.284], [2.307, 5.622, 16.409], [2.426, 5.318, 22.018], [2.216, 1.895, 19.083], [6.563, 7.069, 22.307], [1.014, 0.365, 20.151], [6.563, 0.068, 22.306], [5.713, 7.636, 15.343], [7.676, 5.318, 22.02], [10.445, 7.074, 23.777], [1.108, 4.786, 17.91], [3.899, 1.818, 23.408], [5.149, 1.825, 21.824], [5.194, 3.573, 23.779], [5.195, 0.071, 23.779], [5.147, 5.328, 21.823], [8.965, 3.427, 19.788], [0.506, 2.907, 16.418], [9.435, 6.673, 16.807], [1.533, 9.651, 16.096], [6.066, 5.651, 18.947], [5.266, 0.962, 12.043], [9.513, 4.388, 16.011], [7.7, 4.454, 14.948], [0.726, 5.635, 13.545], [0.777, 8.278, 12.084], [4.692, 2.651, 15.971], [3.417, 6.036, 14.634], [9.064, 9.503, 13.022], [7.536, 2.484, 15.003], [7.577, 10.084, 15.228], [3.928, 5.863, 17.613], [2.265, 8.918, 18.824], [7.265, 8.347, 14.4]]}, "run_times": ["melt and quench of 2 cells with the learned potential PET-MAD, 64 runs (162 atoms): 2,123 to 4,220 s each on 4 vCPUs (AMD EPYC, Intel Xeon).", "r²SCAN relaxation, 127 runs (162 atoms): 100 to 1,238 s each on 16 vCPUs (AMD EPYC, Intel Xeon).", "HSE06 single point, 4 runs (162 atoms): 411 to 592 s each on 16 vCPUs (AMD EPYC)."]}